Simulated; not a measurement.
{"series": "Al(dmap)Cl* → AlCl* + dmap* (dmap is 1-dimethylamino-2-propoxide, C5H12NO), on the clean faces of conductors", "what_changes": "the face", "about": "These values are gathered from the members' own records, and the series may have further members that aren't given here. A pair of members is compared in the methods that have both. The methods disagree on it if two put it in opposite orders, each by more than any stated margin, and it's otherwise too close to tell if one is within that margin. Signs are counted likewise. A percentage is null where the mean size is within the margin. Agreement between methods doesn't show that they're right.", "quantities": [{"quantity": "the reaction's energy, in eV", "methods_and_checks": ["Plane-wave PAW DFT. rev-vdW-DF2 made the structures and vibrations, from starts that learned potentials proposed, and r²SCAN+rVV10, optB88-vdW and RPBE are single points on those structures. optB88-vdW is close kin to rev-vdW-DF2, so their agreement shows little, and RPBE has no dispersion, so it binds large fragments too weakly. A star marks what is adsorbed. Each fragment is alone in its cell on a clean face, where a film that grows is crowded and rough. Energies are electronic, with no zero-point energy unless they say so. Against 9 binding energies of H, O and small molecules on Ru, Rh and Ir, derived from measurements, the mean absolute error was 0.33 eV (29% of the mean size) in rev-vdW-DF2, 0.49 (43%) in r²SCAN+rVV10, 0.33 (29%) in optB88-vdW and 0.29 (25%) in RPBE. In rev-vdW-DF2, all of them were too strong. RPBE's error is mostly that of NH₃ and two alkanes, which it binds too weakly or not at all. In rev-vdW-DF2, 7 differences between them of over 0.2 eV (0.61 on average) were 25% off, and 100% had the right sign. So rev-vdW-DF2 missed our pass mark (0.2 eV and 25%, with differences under 50% off and 85% right in sign). Trends between faces are barely tested. No measured case had a halogen, a precursor or a large ligand, or was on Mo or a compound. In all 26 whole reactions that were checked against tabulated enthalpies (of metal halides, carbonyls and RuO₄), all four methods put the way from the gaseous precursor to the film too far uphill, by a mean 1.6 to 1.9 eV a molecule (47% to 57% of the mean size). Their spread doesn't show this error, and how it's shared among the steps is unknown."], "members": [{"member": "NiAl(100)", "rev-vdW-DF2": -0.18, "r²SCAN+rVV10": -0.15, "optB88-vdW": -0.2, "RPBE": -0.35}, {"member": "NiAl(110)", "rev-vdW-DF2": 1.05, "r²SCAN+rVV10": 1.08, "optB88-vdW": 1.08, "RPBE": 1.16}, {"member": "Ni₂Al₃(10-11)", "rev-vdW-DF2": -0.03, "r²SCAN+rVV10": 0.01, "optB88-vdW": 0.02, "RPBE": -0.19}, {"member": "η₂-CuAl(001)", "rev-vdW-DF2": 0.53, "r²SCAN+rVV10": 0.77, "optB88-vdW": 0.51, "RPBE": 0.65}, {"member": "θ-CuAl₂(001)", "rev-vdW-DF2": 0.41, "r²SCAN+rVV10": 0.36, "optB88-vdW": 0.48, "RPBE": 0.66}, {"member": "θ-CuAl₂(101)", "rev-vdW-DF2": 0.62, "r²SCAN+rVV10": 0.82, "optB88-vdW": 0.66, "RPBE": 0.64}], "agreement": {"margin": 0.05, "all methods but RPBE": {"on_each_member's_sign": {"agree": 5, "disagree": 0, "too_close_to_tell": 1}, "on_each_pair's_order": {"agree": 13, "disagree": 0, "too_close_to_tell": 2}}, "all methods": {"on_each_member's_sign": {"agree": 5, "disagree": 0, "too_close_to_tell": 1}, "on_each_pair's_order": {"agree": 12, "disagree": 0, "too_close_to_tell": 3}}, "r²SCAN+rVV10 against rev-vdW-DF2": {"on_each_member's_sign": {"agree": 5, "disagree": 0, "too_close_to_tell": 1}, "on_each_pair's_order": {"agree": 14, "disagree": 0, "too_close_to_tell": 1}, "mean_difference": 0.0817, "mean_absolute_difference_as_percent_of_the_mean_size": 20.9, "mean_absolute_difference_in_changes_between_members_as_percent_of_their_mean_size": 24.0}, "optB88-vdW against rev-vdW-DF2": {"on_each_member's_sign": {"agree": 5, "disagree": 0, "too_close_to_tell": 1}, "on_each_pair's_order": {"agree": 14, "disagree": 0, "too_close_to_tell": 1}, "mean_difference": 0.025, "mean_absolute_difference_as_percent_of_the_mean_size": 8.2, "mean_absolute_difference_in_changes_between_members_as_percent_of_their_mean_size": 8.2}, "RPBE against rev-vdW-DF2": {"on_each_member's_sign": {"agree": 5, "disagree": 0, "too_close_to_tell": 1}, "on_each_pair's_order": {"agree": 12, "disagree": 0, "too_close_to_tell": 3}, "mean_difference": 0.0283, "mean_absolute_difference_as_percent_of_the_mean_size": 29.4, "mean_absolute_difference_in_changes_between_members_as_percent_of_their_mean_size": 36.9}}}, {"quantity": "the barrier, as the rise from the reactants to the highest of them, the top and the products, in eV", "methods_and_checks": ["Plane-wave PAW DFT. rev-vdW-DF2 made the structures and vibrations, from starts that learned potentials proposed, and r²SCAN+rVV10, optB88-vdW and RPBE are single points on those structures. optB88-vdW is close kin to rev-vdW-DF2, so their agreement shows little, and RPBE has no dispersion, so it binds large fragments too weakly. A star marks what is adsorbed. Each fragment is alone in its cell on a clean face, where a film that grows is crowded and rough. Energies are electronic, with no zero-point energy unless they say so. Against 15 barriers of small molecules on Ru, Rh, Ir and NiAl, derived from measurements (three are those of functionals that match molecular beams, one of them RPBE), the mean absolute error was 0.41 eV (46% of the mean size) in rev-vdW-DF2, 0.50 (55%) in r²SCAN+rVV10, 0.35 (39%) in optB88-vdW and 0.16 (18%) in RPBE. On average rev-vdW-DF2 put the 7 from the gas 0.56 eV (77%) too low, the 5 splittings on the surface 0.29 eV (31%) too low and the 3 recombinations 0.28 eV (22%) too high. In rev-vdW-DF2, 29 differences between them of over 0.2 eV (0.87 on average) were 58% off, and 86% had the right sign. So rev-vdW-DF2 missed our pass mark (0.2 eV and 25%, with differences under 50% off and 85% right in sign). RPBE met it. Trends between faces are barely tested. No measured case had a halogen, a precursor or a large ligand, or was on Mo or a silicide. In all 26 whole reactions that were checked against tabulated enthalpies (of metal halides, carbonyls and RuO₄), all four methods put the way from the gaseous precursor to the film too far uphill, by a mean 1.6 to 1.9 eV a molecule (47% to 57% of the mean size). Their spread doesn't show this error, and how it's shared among the steps is unknown."], "members": [{"member": "NiAl(100)", "rev-vdW-DF2": 0.74, "r²SCAN+rVV10": 0.93, "optB88-vdW": 0.69, "RPBE": 0.67}, {"member": "NiAl(110)", "rev-vdW-DF2": 1.21, "r²SCAN+rVV10": 1.36, "optB88-vdW": 1.19, "RPBE": 1.39}, {"member": "Ni₂Al₃(10-11)", "r²SCAN+rVV10": 1.42, "optB88-vdW": 1.24, "RPBE": 1.29}, {"member": "η₂-CuAl(001)", "rev-vdW-DF2": 1.34, "r²SCAN+rVV10": 1.56, "optB88-vdW": 1.31, "RPBE": 1.31}, {"member": "θ-CuAl₂(001)", "rev-vdW-DF2": 1.11, "r²SCAN+rVV10": 1.16, "optB88-vdW": 1.16, "RPBE": 1.42}, {"member": "θ-CuAl₂(101)", "rev-vdW-DF2": 1.34, "r²SCAN+rVV10": 1.54, "optB88-vdW": 1.39, "RPBE": 1.08}]}]}